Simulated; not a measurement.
{"formula": "TiN", "space_group": "Fm-3m", "property": "the thermal expansion, the Grüneisen parameter, and the volume and bulk modulus when warm", "method": {"name": "quasi-harmonic phonons, starting from the crystal as relaxed in r²SCAN", "program": "The DFT code; the learned potential PET-OMAD; the learned potential PET-MAD; the learned potential PET-OMat", "settings": {"functional": "PBEsol", "axes": false}, "run_in": "PBEsol", "by_quantity": ["bulk modulus: PBEsol, Reuss's bound at 300 K, on the crystal relaxed again in that", "Grüneisen parameter, linear thermal expansion: PBEsol, quasi-harmonic to first order, at 300 K, on the crystal relaxed again in that", "heat capacity: PBEsol, quasi-harmonic to first order, at constant pressure, with the electrons' part, if any, at 300 K, on the crystal relaxed again in that", "mean linear thermal expansion: PBEsol, quasi-harmonic to first order, on the crystal relaxed again in that"], "in_general": "Phonons at a few wavevectors are calculated with the crystal pulled and pushed, after relaxing it in the chosen functional. Grüneisen's relation gives the expansion, at the volume of 0 K. Further anharmonicity and magnetic disorder are left out. For 50 simple crystals at 300 K, PBEsol and r²SCAN were typically 5–10% off measurement, and one time in ten a quarter off (Adachi, 2009; Corruccini and Gniewek, 1961; others). The DFT code gives the forces and stresses. Our own scripts take the compliance and the phonons by finite differences, and sum over the modes. Learned potentials, on structures that they relaxed, usually guide the choice of wavevectors and swelling.", "caveats": ["Learned potentials only chose its wavevectors and screened its stability.", "This first-order formula was chosen here over the full quasi-harmonic one because it matched measured expansions better, and this crystal may have been among those compared."]}, "values": {"mean_linear_thermal_expansion_at_300_K_by_PBEsol_in_10⁻⁶/K": 6.9, "mean_linear_thermal_expansion_from_300_to_1000_K_by_PBEsol_in_10⁻⁶/K": 8.5, "mean_Grüneisen_parameter_at_300_K_by_PBEsol": 1.83, "thermal_pressure_coefficient_at_300_K_by_PBEsol_in_MPa/K": 6.0, "Reuss_bulk_modulus_at_300_K_by_PBEsol_in_GPa": "288.5 (and 299.9 at 0 K without vibrations)", "heat_capacity_at_constant_pressure_at_300_K_by_PBEsol_in_J/(K·mol_of_atoms)": 18.8, "volume_at_300_K_with_vibrations_by_PBEsol_in_Å³_per_atom": "9.39 (and 9.29 without them)", "mean_linear_thermal_expansion_at_300_K_in_the_full_quasi-harmonic_approximation_by_PBEsol_in_10⁻⁶/K": 7.1, "share_of_the_positive_part_of_the_expansion_at_300_K_that_modes_with_a_negative_Grüneisen_parameter_cancel_by_PBEsol_in_%": 0}, "structure": {"cell": {"a": 4.232}, "sites": [["Ti", "4a", 0, 0, 0], ["N", "4b", 0.5, 0.5, 0.5]], "relaxed_in": "r²SCAN", "starting_structure": "a measured one from the Crystallography Open Database"}, "notes_on_the_results": {"notes": ["Thermal expansion, quasi-harmonic to first order, in the DFT code with PBEsol, after relaxing the crystal again in that method, to 9.29 Å³ per atom. The phonons are frozen waves at 2 special wavevectors, in supercells of up to 8 atoms, with the crystal pulled and pushed by up to 0.8%. The wavevectors were chosen by the learned potentials PET-OMAD and PET-MAD, which give 6.4 and 7.5 × 10⁻⁶/K for the mean coefficient, on structures that the potentials relaxed and DFT didn't. In our tests such a set typically missed a denser one's mean coefficient by 1%, and one time in ten by 4%.", "At 300 K the mean linear coefficient is 6.9 × 10⁻⁶/K. The mean coefficient is 2.1 at 100 K, 5.1 at 200 K, 7.8 at 400 K, 8.3 at 500 K, 8.8 at 700 K, 9.2 at 1000 K and 9.4 at 1300 K, and averages 8.5 from 300 to 1000 K. The modes and the stiffness are kept as at 0 K, so a real crystal's coefficient usually rises further when hot.", "At 300 K the coefficient is the mean Grüneisen parameter, 1.83, times the heat capacity, 3.29 J/(K cm³), over three times the bulk modulus, 291.8 GPa by Reuss's bound, all at the volume that zero-point motion gives at 0 K. The first two multiply to the thermal pressure coefficient, by which the pressure rises at fixed volume: 6.00 MPa/K. The full quasi-harmonic approximation, which lets the crystal soften as it swells and here, as a simplification, takes each frequency as a straight line in the strain, gives 7.1 × 10⁻⁶/K, which is no surer.", "The lower half of the modes, at 246 cm⁻¹ on average and with 95% of their kinetic energy on Ti, have a Grüneisen parameter of 1.86, and add 4.2 × 10⁻⁶/K to the mean coefficient. For the upper half (553 cm⁻¹, 95% on N) those are 1.78 and 2.6. In our test, a finer set of wavevectors typically moved such a parameter by under 0.1, but by up to 0.4, and a frequency by up to 6%. The electrons add 0.1 × 10⁻⁶/K to the mean coefficient. No mode at these wavevectors has a negative Grüneisen parameter.", "Zero-point motion changes the static crystal's volume by +0.77%, and warming to 300 K by a further +0.31%, which makes 9.39 Å³ per atom. That takes the bulk modulus from the static crystal's 299.9 GPa to 288.5. The heat capacity at 300 K is 18.5 J/(K·mol of atoms) at constant volume, and 18.8 at constant pressure. Of each, 0.3 is the electrons'.", "The calculated modes' frequencies follow, in cm⁻¹ at the volume of 0 K, with each one's Grüneisen parameter under an even pressure in brackets. At q = (1/4, 1/4, 1/4), which stands for 25.0% of the zone: 2 × 176 (2.23), 285 (1.44), 2 × 541 (1.88), 565 (1.76). At q = (3/4, 1/4, 1/4), which stands for 75.0% of the zone: 236 (2.15), 237 (1.84), 298 (1.44), 542 (1.85), 550 (1.80), 569 (1.65). Here q is in the reciprocal axes of the conventional cell.", "In DFT the crystal is stable at the wavevectors that were calculated, near the volume that zero-point motion gives it, and hasn't been tested elsewhere. The electrons are smeared by 0.25 eV, which can hide an instability that comes from states near the Fermi level. The crystal is stable throughout the zone in the learned potentials PET-OMAD, PET-MAD and PET-OMat, on structures that the potentials relaxed and DFT didn't. Left out are defects, melting and other changes of phase, and any anharmonicity beyond the modes' shift with strain."], "on_the_method": {"caveats": ["The wavevectors were chosen by the learned potentials PET-OMAD and PET-MAD, which give 6.4 and 7.5 × 10⁻⁶/K for the mean coefficient, on structures that the potentials relaxed and DFT didn't. In our tests such a set typically missed a denser one's mean coefficient by 1%, and one time in ten by 4%.", "For the upper half (553 cm⁻¹, 95% on N) those are 1.78 and 2.6. In our test, a finer set of wavevectors typically moved such a parameter by under 0.1, but by up to 0.4, and a frequency by up to 6%."]}}, "run_times": {"this_calculation": ["PBEsol single point, 13 runs: from 1 s (2 atoms, 8×8×8 k-mesh) to 28 s (8 atoms, 385 k-points) on 4 vCPUs (Intel Xeon), summing to 1.8 min.", "PBEsol relaxation, 2 runs (2 atoms): 6 s (17×17×17 k-mesh, 5 steps) and 8 s (22×22×22 k-mesh, 3 steps) on 4 vCPUs (Intel Xeon).", "The learned potential PET-OMAD, relaxation, and quasi-harmonic phonons in supercells (2-atom unit cell): 28 s on 4 vCPUs (AMD EPYC).", "The learned potential PET-MAD, relaxation, and quasi-harmonic phonons in supercells (2-atom unit cell): 37 s on 4 vCPUs (AMD EPYC).", "The learned potential PET-OMat, relaxation, and quasi-harmonic phonons in supercells (2-atom unit cell): 28 s on 4 vCPUs (AMD EPYC).", "Together these used 14 vCPU-minutes."]}}